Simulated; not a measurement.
{"subject": "Diffusion of one Al adatom on Cu(110)", "series": ["Adatoms on Cu(110), in which the adatom changes", "Al adatoms on metals' fcc (110) faces, in which the substrate's metal changes"], "substrate": "The cell has Cu₈₄ and one adatom, in 10.07 × 10.68 Å at 90°, and is 23.1 Å high. It was cut from the fcc crystal (a = 3.561 Å in r²SCAN+rVV10), with close-packed rows along x, and its lowest 36 atoms are held. The clean slab was relaxed in each semilocal method, also from one random shake, which found nothing lower by over 0.02 eV. No other reconstruction was tried, whatever the real face does.", "method": {"r²SCAN+rVV10": "Plane-wave PAW in the DFT code, with a cutoff of 450 eV (the middle of a smooth one), 3 × 3 k-points centred on Γ, Gaussian smearing of 0.15 eV extrapolated to zero, and a dipole correction. Sites and saddles were run without spin, unless a test of each found a lower magnetic state. Each site and saddle is converged to 0.03 eV/Å on DFT's own forces, and each saddle's DFT curvature along its path is negative or nearly zero, unless a doubt says otherwise. Forces had an SCF tolerance of 1e-6 eV an atom, which is looser than the default. Each energy had the default, and the program's search for lower electronic states.", "PBEsol": "Converged in the same way at its own lattice constant (+0.1%), with a cutoff of 420 eV. Its points began at r²SCAN+rVV10's, and it had no search of its own for other sites or paths.", "RPBE": "Converged in the same way at its own lattice constant (+3.2%), with a cutoff of 420 eV. Its points began at r²SCAN+rVV10's, and it had no search of its own for other sites or paths.", "search": "The learned potential PET-MAD-S v1.6.0 and then PET-OMAD-S v1.0.0, corrected to this case's 16 r²SCAN+rVV10 points, proposed the structures. From 7 unlike places it found 1 site and traced 2 paths between sites, and 2 exchanges with one surface atom, of which DFT followed the lowest if it came within about 0.6 eV of the hops. Every energy here is DFT's, but which sites a saddle joins, and the stability of each point in other directions, rest on that corrected potential.", "left_out": "The energies have no zero-point or thermal part, and no spin–orbit coupling. The cell is neutral, and the surface has no defects but those named."}, "known_errors": ["Against 87 measured barriers on flat faces, mostly of metals, r²SCAN+rVV10's median error is 26% (0.08 eV), more often too high than too low, which misses our mark of 20%. Between cases that share an adatom or a substrate and differ by over 0.1 eV, it has the right order in 169 of 186 pairs, with a mean error of 47% of the mean difference. The measurements have errors too, and those of different laboratories sometimes differ severalfold. On the 67 that all three have, the median errors are 25% in r²SCAN+rVV10, 26% in PBEsol and 19% in RPBE.", "Against 26 measured adsorption energies of metal atoms, nearly all on metals, r²SCAN+rVV10's median error is 26% (0.53 eV; always guessing the measured median gives 15%), and it binds too strongly in 21. That misses our mark of 10%.", "A harder search from other starts, begun on another potential, was made for 24 random cases of this sort. It changed none of 31 barriers by over 0.03 eV, and 2 more had a value in only one of the searches. Rearranged structures are only met by chance, and it met one over 0.1 eV below the usual search's lowest in 1 of those cases. In one its lowest site was 1.6 eV (20%) higher.", "In 15 random cases on flat metals, two more layers with a finer k-mesh and more vacuum changed barriers by a mean of 0.01 eV (2% of their mean size) and at most 0.03 eV, and adsorption energies by a mean of 0.04 eV (1% or less of their mean size) and at most 0.14 eV. In 1 case the larger cell gave no barrier. In one more the two cells' lowest sites were unlike structures, 2.8 eV apart.", "In 11 random cases on flat metals, a wider cell changed barriers by a mean of 0.01 eV (3% of their mean size) and at most 0.07 eV, and adsorption energies by a mean of 0.04 eV (1% of their mean size) and at most 0.11 eV. In one more the two cells' lowest sites were unlike structures, 1.1 eV apart."], "meanings": "An adsorption energy is from the clean slab and the free atom, and is negative where the atom binds. A barrier for hopping is the highest saddle on the lowest route that was found from the adatom's lowest site to a copy of it, less that site's energy. A structure counts as rearranged, and not as a site, if an atom of the slab has left its place, or if the adatom lies over 2 Å below where it would touch the slab from above (by covalent radii). In an exchange the adatom takes a surface atom's place, and that atom becomes the adatom. Its barrier also counts from the lowest site.", "energies_eV": {"barrier for hopping, in the easiest direction": {"r²SCAN+rVV10": 0.229, "PBEsol": 0.232, "RPBE": 0.214}, "barrier for hopping, in any other direction": {"r²SCAN+rVV10": 1.136, "PBEsol": 1.142, "RPBE": 0.988}, "barrier for exchange with a surface atom": {"r²SCAN+rVV10": 0.236, "PBEsol": 0.233, "RPBE": 0.179}, "adsorption energy": {"r²SCAN+rVV10": -4.079, "PBEsol": -4.15, "RPBE": -3.318}}, "agreement_between_methods": ["The barrier for hopping spans 0.018 eV among these 3 methods, or 8% of their mean size.", "The adsorption energy spans 0.832 eV among these 3 methods, or 22% of their mean size.", "Of the easiest hop and exchange, exchange is lower in RPBE, while the two lie within 0.02 eV in r²SCAN+rVV10 and PBEsol.", "They agree on the sign of each energy that more than one of them gives."], "rates_per_second": {"about": "At 25, 100, 250 and 400 °C, for crossing one copy of that saddle from the site that its barrier counts from, by transition-state theory with no tunnelling or recrossing. Every method takes r²SCAN+rVV10's prefactors, which treat the adatom alone, on a held slab, as a quantum harmonic oscillator. The prefactors haven't been checked against measurements, and an error of 0.1 eV in a barrier changes a rate 49-fold at 25 °C and 5.6-fold at 400 °C.", "hopping, in the easiest direction": {"prefactor": "3.6e12, 3.6e12, 3.6e12, 3.6e12 (from vibrations of 4.1, 7.1 and 7.4 THz at the site, and 6.9 and 8.7 THz across the saddle)", "r²SCAN+rVV10": "4.8e8, 2.9e9, 2.2e10, 6.9e10", "PBEsol": "4.3e8, 2.6e9, 2.1e10, 6.5e10", "RPBE": "8.6e8, 4.6e9, 3.1e10, 8.9e10", "fastest_over_slowest": "2, 1.8, 1.5, 1.4"}, "hopping, in any other direction": {"prefactor": "6.8e12, 6.6e12, 6.5e12, 6.5e12 (from vibrations of 4.1, 7.1 and 7.4 THz at the site, and 4.4 and 7.5 THz across the saddle)", "r²SCAN+rVV10": "4.2e-7, 3.0e-3, 7.4e1, 2.0e4", "PBEsol": "3.4e-7, 2.5e-3, 6.5e1, 1.8e4", "RPBE": "1.3e-4, 3.0e-1, 2.0e3, 2.6e5", "fastest_over_slowest": "4.0e2, 1.2e2, 30, 14"}, "exchange with a surface atom": {"prefactor": "3.6e12, 3.6e12, 3.6e12, 3.6e12 (assumed to be that for hopping in the easiest direction, so these rates may be tenfold off or more)", "r²SCAN+rVV10": "3.7e8, 2.3e9, 1.9e10, 6.1e10", "PBEsol": "4.1e8, 2.5e9, 2.0e10, 6.4e10", "RPBE": "3.4e9, 1.4e10, 6.7e10, 1.6e11", "fastest_over_slowest": "9.2, 5.9, 3.5, 2.7"}}, "routes_in_r²SCAN+rVV10": {"barrier for hopping, in the easiest direction": "The route runs along the close-packed rows. On the corrected potential the route has 1 move, of 2.5 Å, and advances by (2.5, 0.0) Å.", "barrier for hopping, in any other direction": "The route runs across the close-packed rows. On the corrected potential the route has 1 move, of 3.6 Å, and advances by (0.0, 3.6) Å.", "barrier for exchange with a surface atom": "On the corrected potential the Cu atom that is pushed out ends 4.4 Å from where the adatom was, across the close-packed rows."}, "sites_and_saddles_in_r²SCAN+rVV10": {"lowest site": {"place": "a hollow of the trough", "nearest_neighbours_A": "1 Cu at 2.43, 4 Cu at 2.48", "height_over_the_clean_slab's_outermost_atom_A": 1.19, "most_displaced_atom_of_the_slab": "Cu, by 0.10 Å", "adatom's_Bader_charge_e": 1.0, "adatom's_Hirshfeld_moment_muB": 0.0, "change_in_the_work_function_eV": 0.05, "atoms_around_the_adatom_A": "Al 0.00 0.00 0.00; Cu 0.00 0.00 -2.43; Cu 1.25 1.81 -1.14; Cu 1.25 -1.81 -1.14; Cu -1.25 1.81 -1.14; Cu -1.25 -1.81 -1.14; Cu 2.51 0.00 -2.30; Cu -2.51 0.00 -2.30"}, "saddle of the hop in the easiest direction": {"energy_over_the_lowest_site_eV": 0.229, "place": "a long bridge, in the trough", "nearest_neighbours_A": "2 Cu at 2.31, 2 Cu at 2.56", "height_over_the_clean_slab's_outermost_atom_A": 1.13, "most_displaced_atom_of_the_slab": "Cu, by 0.26 Å", "adatom's_Bader_charge_e": 1.1, "adatom's_Hirshfeld_moment_muB": 0.0, "change_in_the_work_function_eV": 0.02, "adatom's_rough_share_of_the_motion_along_the_path": 0.86, "atoms_around_the_adatom_A": "Al 0.00 0.00 0.00; Cu 0.00 -2.04 -1.09; Cu 0.00 2.04 -1.09; Cu -1.25 0.00 -2.24; Cu 1.25 0.00 -2.24; Cu -2.47 -1.79 -1.09; Cu -2.47 1.79 -1.09; Cu 2.48 -1.79 -1.09; Cu 2.48 1.79 -1.09; Cu 0.00 -1.79 -3.56; Cu 0.00 1.79 -3.56"}, "saddle of the hop in another direction": {"energy_over_the_lowest_site_eV": 1.136, "place": "a short bridge, on a row", "nearest_neighbours_A": "2 Cu at 2.35", "height_over_the_clean_slab's_outermost_atom_A": 1.95, "most_displaced_atom_of_the_slab": "Cu, by 0.05 Å", "adatom's_Bader_charge_e": 0.77, "adatom's_Hirshfeld_moment_muB": 0.0, "change_in_the_work_function_eV": -0.14, "adatom's_rough_share_of_the_motion_along_the_path": 0.98, "atoms_around_the_adatom_A": "Al 0.00 0.00 0.00; Cu 1.30 0.00 -1.96; Cu -1.30 0.00 -1.96; Cu 0.00 -1.78 -3.09; Cu 0.00 1.78 -3.09; Cu 1.26 -3.55 -1.94; Cu -1.26 -3.55 -1.95; Cu -3.77 0.00 -1.93; Cu 3.77 0.00 -1.93; Cu -1.26 3.56 -1.94; Cu 1.26 3.56 -1.94"}, "saddle of the exchange": {"energy_over_the_lowest_site_eV": 0.236, "nearest_neighbours_A": "1 Cu at 2.34, 1 Cu at 2.39, 1 Cu at 2.41, 1 Cu at 2.63, 1 Cu at 2.64", "height_over_the_clean_slab's_outermost_atom_A": 0.96, "most_displaced_atom_of_the_slab": "Cu, by 0.83 Å", "adatom's_Bader_charge_e": 1.14, "adatom's_Hirshfeld_moment_muB": 0.0, "change_in_the_work_function_eV": 0.03, "adatom's_rough_share_of_the_motion_along_the_path": 0.4, "atoms_around_the_adatom_A": "Al 0.00 0.00 0.00; Cu -0.44 -2.23 -0.55; Cu -0.43 2.15 -0.95; Cu 0.88 0.31 -2.22; Cu 1.96 -1.48 -0.91; Cu -1.64 0.26 -2.05; Cu 2.06 2.01 -0.93; Cu -2.85 -1.54 -0.92; Cu -0.41 -1.52 -3.33; Cu -2.92 2.06 -0.95; Cu 3.37 0.26 -2.09; Cu -0.41 2.08 -3.41; Cu 0.88 -3.33 -2.18"}, "end of the exchange": {"nearest_neighbours_A": "1 Cu at 2.47, 1 Cu at 2.48, 1 Cu at 2.50, 2 Cu at 2.53, 1 Cu at 2.56, 1 Cu at 2.57, 1 Cu at 2.62", "height_over_the_clean_slab's_outermost_atom_A": 0.12, "most_displaced_atom_of_the_slab": "Cu, by 2.47 Å, with its neighbours 1 Cu at 2.33, 1 Cu at 2.43, 1 Cu at 2.44, 1 Al at 2.47, 1 Cu at 2.47 Å", "place": "in the place of the atom that it pushed out", "adatom's_Bader_charge_e": 1.42, "adatom's_Hirshfeld_moment_muB": 0.0, "change_in_the_work_function_eV": -0.09, "atoms_around_the_adatom_A": "Al 0.00 0.00 0.00; Cu -1.32 -1.84 0.98; Cu 1.26 1.72 -1.26; Cu -1.27 1.74 -1.27; Cu 2.53 -0.05 -0.12; Cu -2.53 -0.02 -0.08; Cu 1.26 -1.84 -1.25; Cu 0.00 -0.06 -2.57; Cu -1.27 -1.85 -1.35; Cu 0.00 3.50 -0.13; Cu 2.52 -0.06 -2.56; Cu -2.53 -0.05 -2.56; Cu -0.01 -3.64 -0.09"}}, "clean_surface": {"work_function_eV": {"r²SCAN+rVV10": 4.44, "PBEsol": 4.48, "RPBE": 4.18}, "top_layer's_d_band_centre_from_the_Fermi_level_eV": {"r²SCAN+rVV10": {"Cu": -2.43}}}, "free_atom": {"moment_muB": {"r²SCAN+rVV10": 1.0, "PBEsol": 1.0, "RPBE": 1.0}}, "run_times": ["r²SCAN+rVV10 relaxation of a bulk metal in the DFT code (1 atoms): 8 s on 8 vCPUs (AMD EPYC).", "r²SCAN+rVV10 relaxation of a clean slab (84 atoms): 425 s on 16 vCPUs (AMD EPYC).", "search for sites and paths on the learned potential PET-MAD-S v1.6.0 (85 atoms): 267 s on 8 vCPUs (AMD EPYC).", "r²SCAN+rVV10 single points that steer the search in the DFT code, 2 runs (85 atoms): 157 to 392 s each on 16 vCPUs (AMD EPYC, AMD EPYC 9755).", "search for sites and paths on the learned potential PET-OMAD-S v1.0.0, corrected to the DFT points so far, 2 runs (85 atoms): 207 to 298 s each on 8 vCPUs (AMD EPYC).", "r²SCAN+rVV10 points that settle a minimum, and its search for lower states, in the DFT code, 2 runs (85 atoms): 646 to 683 s each on 16 vCPUs (AMD EPYC).", "r²SCAN+rVV10 points that settle a saddle, and its search for lower states, in the DFT code, 3 runs (85 atoms): 532 to 1,413 s each on 16 vCPUs (AMD EPYC, Intel Xeon).", "r²SCAN+rVV10 single point of a clean slab, with the search for lower states, in the DFT code (84 atoms): 434 s on 16 vCPUs (AMD EPYC).", "r²SCAN+rVV10 states of a free atom in the DFT code (1 atoms): 222 s on 8 vCPUs (AMD EPYC).", "r²SCAN+rVV10 single points for the adatom's vibrations in the DFT code, 3 runs (85 atoms): 323 to 393 s each on 16 vCPUs (AMD EPYC 9755).", "PBEsol relaxation of a bulk metal in the DFT code (1 atoms): 7 s on 8 vCPUs (AMD EPYC).", "PBEsol relaxation of a clean slab, 2 runs (84 atoms): 30 to 245 s each on 16 vCPUs (AMD EPYC).", "PBEsol single point of a clean slab, with the search for lower states, in the DFT code (84 atoms): 241 s on 16 vCPUs (AMD EPYC).", "PBEsol states of a free atom in the DFT code (1 atoms): 65 s on 8 vCPUs (AMD EPYC).", "PBEsol points that settle a minimum, and its search for lower states, in the DFT code (85 atoms): 351 s on 16 vCPUs (AMD EPYC).", "PBEsol points that settle a saddle, and its search for lower states, in the DFT code, 3 runs (85 atoms): 519 to 1,043 s each on 16 vCPUs (Intel Xeon).", "RPBE relaxation of a bulk metal in the DFT code (1 atoms): 6 s on 8 vCPUs (AMD EPYC).", "RPBE relaxation of a clean slab, 2 runs (84 atoms): 29 to 254 s each on 16 vCPUs (AMD EPYC).", "RPBE single point of a clean slab, with the search for lower states, in the DFT code (84 atoms): 245 s on 16 vCPUs (AMD EPYC).", "RPBE states of a free atom in the DFT code (1 atoms): 41 s on 8 vCPUs (AMD EPYC).", "RPBE points that settle a minimum, and its search for lower states, in the DFT code (85 atoms): 499 s on 16 vCPUs (Intel Xeon).", "RPBE points that settle a saddle, and its search for lower states, in the DFT code, 3 runs (85 atoms): 467 to 609 s each on 16 vCPUs (Intel Xeon)."]}